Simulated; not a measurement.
{"formula": "U3Si", "space_group": "I4/mcm", "property": "relaxed structure and ground state", "method": {"name": "r²SCANh", "program": "dft", "in_general": "The crystal is relaxed with density functional theory in a plane-wave PAW code, using r²SCANh, a hybrid of r²SCAN with a tenth of exact exchange, with spin. DFT starts from a learned potential's guess (PET-MAD or PET-OMat) where that lies near the starting structure, and from the starting structure too where the guess goes far. A few collinear magnetic orders are tried wherever a moment survives, and the relaxation keeps the starting symmetry unless such an order lowers it. All this is at 0 K, for perfectly ordered crystals, without zero-point energy, spin–orbit coupling, a Hubbard U or long-range dispersion forces. Here r²SCAN relaxes each crystal first and searches its magnetic orders. r²SCANh then relaxes it again on a coarser k-mesh, and its energy is corrected to the usual mesh by the change that r²SCAN shows between the two. That leaves an error of about 2 meV per atom in an insulator, and up to 20 in a metal. Where both functionals give a crystal no moments and a gap of over 0.15 eV, and r²SCAN shows that the coarser mesh displaces its structure, that is corrected in the same way.", "caveats": ["Elemental U has several states of the f electrons in r²SCANh, and we haven't checked that the lowest is found. So a formation energy is less sure than usual.", "The moments on uranium are the spins alone, without the orbital moment, which opposes the spin and is usually as large or larger. The real moments on uranium, and their order, may be quite different, and in many such metals they vanish."]}, "notes": ["The moments on uranium are the spins alone, without the orbital moment, which opposes the spin and is usually as large or larger. The real moments on uranium, and their order, may be quite different, and in many such metals they vanish.", "Uranium has no stable isotope, so this crystal is radioactive.", "r²SCANh began from r²SCAN's result, and ran on a coarser k-mesh. Its energy is corrected to the usual mesh by the change that r²SCAN shows between the two, which in a metal leaves it uncertain by 5 to 20 meV per atom.", "Elemental U has several states of the f electrons in r²SCANh, and we haven't checked that the lowest is found. So a formation energy is less sure than usual."], "values": {"volume_Å3_per_atom": 19.35, "density_g_per_cm3": 15.92, "formation_energy_eV_per_atom": -0.314, "band_gap_eV": 0.0, "magnetic_order": "antiferromagnetic", "net_spin_moment_μB_per_formula_unit": 0.0, "largest_atomic_spin_moment_μB": 1.2}, "structure": {"cell": {"a": 6.062, "c": 8.426}, "sites": [["U", "4b", 0, 0.5, 0.25], ["U", "8h", 0.2202, 0.7202, 0], ["Si", "4a", 0, 0, 0.25]], "relaxed_in": "r²SCANh", "starting_structure": "a measured one from the Crystallography Open Database", "before_relaxation": {"space_group": "I4/mcm", "cell": {"a": 6.033, "c": 8.69}, "sites": [["U", "4b", 0, 0.5, 0.25], ["U", "8h", 0.226, 0.726, 0], ["Si", "4a", 0, 0, 0.25]]}}, "measured": ["Measured at an unlisted temperature: a = 6.033 Å and c = 8.690 Å (Kimmel and Nadiv, Acta Crystallographica B 31, 1351, 1975; COD 2106537). The relaxed volume is 2.1% smaller. In the measured cell, the relaxed fractional coordinates put every atom within 0.05 Å of its measured place."], "notes_on_the_results": {"notes": ["Relaxed U₃Si: space group I4/mcm, 8 atoms in the primitive cell, 19.35 Å³ per atom, 15.92 g/cm³", "Neighbours: U1 has 8 U (4 at 2.83 and 4 at 3.19 Å) and 4 Si at 3.03 Å [cuboctahedron]. U2 has 8 U (2 at 2.83, 4 at 3.05 and 2 at 3.19 Å) and 4 Si at 3.02 Å [cuboctahedron]. Si has 12 U (8 at 3.02 and 4 at 3.03 Å) [cuboctahedron].", "Formation energy: −0.314 eV per atom, from α-U (space group Cmcm) and Si (space group Fd-3m).", "Magnetism: undecided, since r²SCANh can't rank its best parallel and opposed orders. The results here are for the one that is antiferromagnetic, with no net moment. Spins are parallel out to 3.78 Å, and opposed in all of the U2–U2 pairs at 4.24 Å and in none at 4.32 Å. The spins form alternating (001) layers, 4.2 Å apart. The moments within atomic spheres, whose radii are about 0.4 of each atom's shortest bond and so grow with it, are U2 ±1.20 μB. r²SCAN searched the magnetic orders from 16 collinear starts, and its best with opposed spins was then relaxed in r²SCANh, as were parallel spins. In r²SCANh it lies 26 meV per magnetic atom below them, give or take 40 on these k-meshes, which is too little to rank them. The order that can't be ranked against this one has a net moment. In r²SCAN itself, the best order with opposed spins lies 4.0 meV per magnetic atom above parallel spins.", "r²SCAN had relaxed the crystal to 19.06 Å³ per atom.", "Band gap (r²SCANh): none, so it is a metal."]}, "run_times": {"this_calculation": ["r²SCAN single point, 23 runs: from 10 s (8 atoms, 200 k-points, light settings) to 5.2 min (8 atoms, 200 k-points, spin-polarised, light settings) on 4 vCPUs, summing to 33 min.", "r²SCAN single point, 6 runs (16 atoms, spin-polarised): from 38 s (100 k-points, light settings) to 2.0 min (300 k-points) on 16 vCPUs (AMD EPYC), summing to 6.7 min.", "r²SCAN relaxation, 3 runs (spin-polarised): from 85 s (8 atoms, 7×7×7 k-mesh, 7 steps) to 4.9 min (16 atoms, 300 k-points, 5 steps) on 16 vCPUs (AMD EPYC), summing to 8.0 min.", "r²SCANh single point, 4 runs (spin-polarised): from 3.1 min (8 atoms, 108 k-points) to 8.6 min (16 atoms, 54 k-points) on 16 vCPUs (AMD EPYC), summing to 23 min.", "PBEsol+U single point, 4 runs (spin-polarised): from 9 s (8 atoms, 16 k-points) to 86 s (16 atoms, 8 k-points) on 4 vCPUs (AMD EPYC), summing to 2.4 min.", "PBEsol+U search for the lowest filling of the orbitals, 2 runs (spin-polarised, light settings): 3.4 min (8 atoms, 16 k-points) and 3.7 min (16 atoms, 8 k-points) on 4 vCPUs (AMD EPYC).", "r²SCANh relaxation, 2 runs (spin-polarised): 9.1 min (8 atoms, 108 k-points, 5 steps) and 24 min (16 atoms, 54 k-points, 6 steps) on 16 vCPUs.", "Together these used 22 vCPU-hours."]}}